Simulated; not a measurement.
{"formula": "C17H14ClN3O4S", "space_group": "P-1", "property": "orbital make-up of the electronic states", "method": {"name": "r²SCAN+rVV10, with Löwdin's projections of the states", "program": "our DFT code", "known_error": "In our tests on 61 crystals, our DFT code and VASP agreed within 0.05 eV on a centre and 1 point on a share nine times in ten, but another choice of orbitals often changes a share by 10 to 60% of itself, and typically moves a centre by 0.1 eV, or by 0.3 for an early metal's d and 0.7 for a metal's p."}, "notes": ["Our DFT code projects the states on free atoms' orbitals, made orthogonal by Löwdin's method, and our own script averages over energy, so counts and shares are approximate.", "A shell's centre is the mean energy of the middle 80% of its filled states, over all its element's atoms, and its marks are the means around their 10% and 90% points. Its count includes its share of the bonds, so a formally empty shell has one too.", "What a shell has below the lowest energy that is counted, as in the 2s bands of N, O and F, is left out, so its count can be short.", "Energies are from the valence-band top, and states are counted down to −12 eV. A shell may have gaps between its marks, so its centre is a mean and needn't be a level. Weight in a distant band can pull a mark far out, and the centre too.", "The shares of the highest filled and the lowest empty state are means over any states that are degenerate with them. Those within 0.3 eV can differ, since a flatter band nearby can outweigh that state.", "The rest of the states lies in shells that aren't named, such as most elements' outer s, or in no orbital, as between the atoms.", "The remaining notes are on the crystal's structure and ground state.", "In a crystal of molecules, the gap in r²SCAN+rVV10 was typically 35 to 45% narrower than by G₀W₀ in our tests."], "values": {"filled_shells": {"C 2p": {"electrons_per_atom": 2.7, "centre_eV": -4.95, "lower_mark_eV": -9.4, "upper_mark_eV": -1.1}, "H 1s": {"electrons_per_atom": 0.7, "centre_eV": -5.49, "lower_mark_eV": -9.7, "upper_mark_eV": -3.3}, "O 2p": {"electrons_per_atom": 4.5, "centre_eV": -3.72, "lower_mark_eV": -8.4, "upper_mark_eV": -1.1}, "N 2p": {"electrons_per_atom": 3.0, "centre_eV": -5.59, "lower_mark_eV": -9.7, "upper_mark_eV": -1.1}, "S 3p": {"electrons_per_atom": 3.8, "centre_eV": -3.37, "lower_mark_eV": -7.4, "upper_mark_eV": -0.6}, "Cl 3p": {"electrons_per_atom": 5.1, "centre_eV": -3.1, "lower_mark_eV": -6.4, "upper_mark_eV": -1.4}}, "shares_within_0.3_eV_of_the_valence_band_top_percent": {"C 2p": 66, "N 2p": 12, "O 2p": 10, "Cl 3p": 9, "S 3p": 2, "the rest": 2}, "shares_within_0.3_eV_of_the_conduction_band_bottom_percent": {"O 2p": 41, "C 2p": 29, "N 2p": 26, "S 3p": 2, "the rest": 3}, "shares_of_the_highest_filled_state_percent": {"C 2p": 56, "N 2p": 25, "O 2p": 15, "S 3p": 2, "the rest": 1}, "shares_of_the_lowest_empty_state_percent": {"O 2p": 38, "C 2p": 33, "N 2p": 24, "S 3p": 2, "the rest": 3}}, "structure": {"cell": {"a": 7.151, "b": 7.601, "c": 15.525, "alpha": 92.9, "beta": 95.15, "gamma": 98.55}, "sites": [["C", "2i", 0.009, 0.3123, 0.436], ["C", "2i", 0.0146, 0.1969, 0.5806], ["C", "2i", 0.0812, 0.7821, 0.4987], ["C", "2i", 0.1289, 0.1583, 0.2119], ["C", "2i", 0.2038, 0.2757, 0.5934], ["C", "2i", 0.2008, 0.3879, 0.4513], ["C", "2i", 0.2123, 0.4013, 0.9268], ["C", "2i", 0.2401, 0.2244, 0.9217], ["C", "2i", 0.2492, 0.505, 0.0045], ["C", "2i", 0.2724, 0.7678, 0.6335], ["C", "2i", 0.272, 0.8876, 0.1682], ["C", "2i", 0.2967, 0.3702, 0.5306], ["C", "2i", 0.3085, 0.1502, -0.004], ["C", "2i", 0.3111, 0.0825, 0.2015], ["C", "2i", 0.3182, 0.4304, 0.0783], ["C", "2i", 0.3484, 0.2535, 0.0739], ["C", "2i", 0.4262, 0.0989, 0.2903], ["H", "2i", 0.0543, 0.8758, 0.3698], ["H", "2i", 0.0425, 0.1491, 0.1498], ["H", "2i", 0.0477, 0.082, 0.2574], ["H", "2i", 0.1578, 0.2975, 0.2366], ["H", "2i", 0.1769, 0.8734, 0.1083], ["H", "2i", 0.2029, 0.8066, 0.2157], ["H", "2i", 0.2138, 0.1478, 0.8601], ["H", "2i", 0.2269, 0.6428, 0.0067], ["H", "2i", 0.2696, 0.4587, 0.4009], ["H", "2i", 0.3353, 0.0135, 0.9927], ["H", "2i", 0.3524, 0.5092, 0.1395], ["H", "2i", 0.3703, 0.7237, 0.7566], ["H", "2i", 0.4046, 0.8397, 0.1565], ["H", "2i", 0.4447, 0.4244, 0.5459], ["O", "2i", 0.2521, 0.1358, 0.7193], ["O", "2i", 0.3705, 0.0153, 0.3506], ["O", "2i", 0.4317, 0.1861, 0.1458], ["O", "2i", 0.4615, 0.36, 0.6947], ["N", "2i", 0.1032, 0.6798, 0.6391], ["N", "2i", 0.3129, 0.2566, 0.6744], ["N", "2i", 0.4072, 0.7855, 0.7027], ["S", "2i", 0.3157, 0.8638, 0.536], ["Cl", "2i", 0.1339, 0.4962, 0.8331]], "relaxed_in": "r²SCAN+rVV10", "starting_structure": "a measured one from the Crystallography Open Database"}, "ground_state": {"method": "r²SCAN+rVV10", "program": "our DFT code", "energy_above_hull_meV_per_atom": 327, "magnetic_order": "none"}, "notes_on_the_results": {"notes": ["The remaining notes are on the crystal's structure and ground state.", "Its volume ends 6% smaller than in the measured structure from which it began. The calculation leaves out thermal and zero-point expansion."]}, "run_times": {"this_property": ["Our DFT code, r²SCAN+rVV10 single point with density of states (80 atoms, 48 k-points, 256-point k-mesh for the density of states): 7.5 min on 16 vCPUs (Intel Xeon)."]}}